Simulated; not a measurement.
{"formula": "Y6AuIn5", "space_group": "Cmmm", "property": "plasma frequency and Fermi velocity", "method": {"name": "r²SCAN", "program": "The DFT code and BoltzTraP2 26.3.1", "known_error": "In our tests on 28 metals, its plasma frequencies missed the measured ones by 13% in the median and were mostly too high, most of all in the magnets Fe and FeSn, at 1.7 and 2.6 times the measured."}, "notes": ["BoltzTraP2 interpolated the bands from 5484 irreducible k-points. The sums over the Fermi surface are at 300 K, without spin–orbit coupling. The plasma frequency is Drude's, unscreened. All electrons are taken to have one mean free path λ, which isn't calculated. Correlations that make electrons heavier are left out."], "structure": {"cell": {"a": 5.259, "b": 15.793, "c": 7.51}, "sites": [["Y", "4k", 0, 0, 0.2416], ["Y", "8n", 0, 0.3377, 0.2463], ["Au", "2b", 0.5, 0, 0], ["In", "2c", 0.5, 0, 0.5], ["In", "4i", 0, 0.1678, 0], ["In", "4j", 0, 0.1685, 0.5]], "relaxed_in": "r²SCAN", "starting_structure": "a calculated one from the Alexandria database"}, "values": {"plasma_frequency_eV": 2.86, "rms_fermi_velocity_1e5_m_per_s": 3.4, "resistivity_times_mean_free_path_1e-16_ohm_m2": 23.8, "lowest_plasma_frequency_eV": 2.8, "highest_plasma_frequency_eV": 2.9, "resistivity_times_mean_free_path_along_best_axis_1e-16_ohm_m2": 23.2, "resistivity_times_mean_free_path_along_worst_axis_1e-16_ohm_m2": 24.4}, "ground_state": {"method": "r²SCAN", "program": "dft", "energy_above_hull_meV_per_atom": 43, "magnetic_order": "none"}, "notes_on_the_results": {"notes": ["The plasma frequency is 2.90 eV along c, 2.88 along b and 2.80 along a, with a root mean square of 2.86. On their own k-mesh, these sums have 0.71 states per eV and atom at the Fermi level.", "The resistivity times λ is 23.2 × 10⁻¹⁶ Ω m² along b, 23.9 along a and 24.4 along c, with a harmonic mean of 23.8."]}, "run_times": {"this_property": ["r²SCAN single point with band energies, 15 runs (12 atoms, 144 k-points): from 10 s (bands at 56 k-points) to 57 s (bands at 1,371 k-points) on 16 vCPUs (AMD EPYC), summing to 8.8 min.", "BoltzTraP2, band interpolation and Boltzmann transport, 5 runs (12 atoms, 8 bands): from 3 s (56 irreducible k-points) to 24 s (2,096 irreducible k-points) on 4 vCPUs (Intel Xeon), summing to 41 s.", "BoltzTraP2, band interpolation and Boltzmann transport (12 atoms, 8 bands, 5,484 irreducible k-points): 1.7 min on 32 vCPUs (AMD EPYC).", "Together these used 3.3 vCPU-hours."]}}